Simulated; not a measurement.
{"formula": "Sr6In3Al", "space_group": "P2_1/m", "property": "electric field gradients and quadrupole couplings", "method": {"name": "r²SCAN", "program": "dft", "known_error": "In our tests on 74 crystals, 83 quadrupole couplings of various elements lay typically 10% from the measured ones, and within 25% four times in five, though small ones can be far off."}, "notes": ["The gradients are for atoms at rest. Vzz is the tensor's principal value of largest size. A coupling is the size of eQVzz/h, for the isotope's tabulated quadrupole moment Q (Stone, IAEA, INDC(NDS)-0833, 2021). A site's number counts its element's sites in the structure's order.", "Spin–orbit coupling is left out, which can move the gradients at and beside In. In our tests it moved some heavy elements' by next to nothing, and Bi's in Bi₂Se₃ by over half."], "values": {"sites": {"Sr1": {"Vzz_1e21_V_per_m2": 1.57, "asymmetry": 0.58, "isotope": "87Sr", "quadrupole_coupling_size_MHz": 11.6, "highest_NQR_line_MHz": 1.88}, "Sr2": {"Vzz_1e21_V_per_m2": 2.74, "asymmetry": 0.72, "isotope": "87Sr", "quadrupole_coupling_size_MHz": 20.2, "highest_NQR_line_MHz": 3.22}, "Sr3": {"Vzz_1e21_V_per_m2": 1.64, "asymmetry": 0.27, "isotope": "87Sr", "quadrupole_coupling_size_MHz": 12.1, "highest_NQR_line_MHz": 2.01}, "Sr4": {"Vzz_1e21_V_per_m2": 1.67, "asymmetry": 0.79, "isotope": "87Sr", "quadrupole_coupling_size_MHz": 12.3, "highest_NQR_line_MHz": 1.95}, "Sr5": {"Vzz_1e21_V_per_m2": 2.37, "asymmetry": 0.47, "isotope": "87Sr", "quadrupole_coupling_size_MHz": 17.5, "highest_NQR_line_MHz": 2.86}, "Sr6": {"Vzz_1e21_V_per_m2": -4.6, "asymmetry": 0.43, "isotope": "87Sr", "quadrupole_coupling_size_MHz": 33.9, "highest_NQR_line_MHz": 5.56}, "In1": {"Vzz_1e21_V_per_m2": -5.21, "asymmetry": 0.1, "isotope": "115In", "quadrupole_coupling_size_MHz": 97.2, "highest_NQR_line_MHz": 16.2}, "In2": {"Vzz_1e21_V_per_m2": -11.4, "asymmetry": 0.61, "isotope": "115In", "quadrupole_coupling_size_MHz": 213, "highest_NQR_line_MHz": 34.4}, "In3": {"Vzz_1e21_V_per_m2": -4.74, "asymmetry": 0.48, "isotope": "115In", "quadrupole_coupling_size_MHz": 88.5, "highest_NQR_line_MHz": 14.5}, "Al": {"Vzz_1e21_V_per_m2": 2.01, "asymmetry": 0.62, "Vzz_axis": "at 28° to its shortest bond (to Sr)", "isotope": "27Al", "quadrupole_coupling_size_MHz": 7.14, "highest_NQR_line_MHz": 2.01}}}, "structure": {"cell": {"a": 10.17, "b": 5.76, "c": 13.106, "beta": 111.5}, "sites": [["Sr", "2e", 0.0204, 0.25, 0.4129], ["Sr", "2e", 0.2623, 0.25, 0.9987], ["Sr", "2e", 0.3763, 0.25, 0.3488], ["Sr", "2e", 0.3741, 0.25, 0.6343], ["Sr", "2e", 0.6497, 0.25, 0.1718], ["Sr", "2e", 0.8438, 0.25, 0.8355], ["In", "2e", 0.0901, 0.25, 0.7195], ["In", "2e", 0.7415, 0.25, 0.5354], ["In", "2e", 0.9622, 0.25, 0.1298], ["Al", "2e", 0.5553, 0.25, 0.8915]], "relaxed_in": "r²SCAN", "starting_structure": "a calculated one from the Alexandria database"}, "ground_state": {"method": "r²SCAN", "program": "dft", "energy_above_hull_meV_per_atom": 68, "magnetic_order": "none"}, "notes_on_the_results": {"notes": ["By Löwdin's projections, Al's p orbital along the axis of Vzz holds 0.66 electrons, and the two across it 0.86 each on average. These counts move charge from anions to cations, so they compare only between sites with like neighbours, and to about 0.03 electron. In our tests an imbalance of under 0.2 electron followed the gradient poorly.", "At Sr1, Sr2, Sr3, Sr4, Sr5, Sr6, In1, In2 and In3, a coarser mesh of k-points may change the gradient by up to a quarter, or by 0.04 × 10²¹ V/m² where it is small."]}, "run_times": {"this_property": ["r²SCAN single point with electric field gradients, 2 runs (20 atoms): 45 s (120 k-points) and 54 s (280 k-points) on 16 vCPUs (Intel Xeon).", "r²SCAN single point (20 atoms, 120 k-points): 53 s on 16 vCPUs (Intel Xeon).", "Together these used 41 vCPU-minutes."]}}